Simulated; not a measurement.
{"formula": "InAs", "space_group": "P6_3mc", "property": "point defect", "of": {"defect": "interstitial In"}, "method": {"name": "HSE06 supercell at one k-point, with the atoms held where r²SCAN+rVV10 left them after a search in PBEsol, and corrected for its size", "program": "VASP 6.6.1, with our DFT code for the band gap and the permittivities, and pydefect 0.10.1 for the correction", "known_error": "This sort of defect wasn't checked systematically, but donors' levels deeper than 0.1 eV were 0.3 eV from measured ones on average, and anion vacancies' 0.5 eV."}, "notes": ["A shallow level's depth isn't the hybrid's own, since the model takes its mass and permittivity from the study in r²SCAN."], "caution": "Some of these results are doubtful; see the notes after them.", "values": {"host_band_gap_eV": 0.47, "stable_charges": [1, 0], "further_charges_may_be_stable": true, "transition_levels": [{"charges": "+1/0", "above_valence_band_eV": 0.47, "below_conduction_band_eV": 0.0, "kind": "shallow donor"}]}, "structure": {"cell": {"a": 4.291, "c": 7.054}, "sites": [["In", "2b", "1/3", "2/3", 0], ["As", "2b", "1/3", "2/3", 0.3743]], "relaxed_in": "r²SCAN+rVV10", "starting_structure": "a calculated one from the Open Quantum Materials Database"}, "ground_state": {"method": "r²SCAN+rVV10", "program": "our DFT code", "energy_above_hull_meV_per_atom": 7, "magnetic_order": "none"}, "notes_on_the_results": {"notes": ["Charges from +3 to +1 were calculated, in a supercell of 48 atoms whose images lie 11.1 Å apart. There, at one mean-value k-point, away from Γ, VASP relaxed ten defect structures with PBEsol, and then, with r²SCAN+rVV10, the best at each charge that the defect held. A relaxation stops, often at its first step in the second functional, once it is predicted to gain under 4 meV more in the first or 8 meV in the second, and that gain is counted. One that runs out of steps may have up to 50 meV left. The size correction (after Kumagai and Oba) uses a static permittivity of 13.1 to 14.5 by axis, from our DFT code's perturbation theory with r²SCAN. That functional gives this crystal a direct gap of only 0.21 eV, so the permittivity is a rough one, from a coarse k-mesh that avoids the points of high symmetry.", "VASP then ran HSE06 on three of the defect's structures and on the perfect cell, with the atoms held. Those are the states that were stable in r²SCAN or might become so, and the hybrid hasn't tested any other charge. The valence-band top is the perfect cell's highest level, moved by r²SCAN's step from its k-point to the true top, and the gap of 0.5 eV is HSE06's by our DFT code.", "As the Fermi level rises through the gap, the defect's charge goes from +1 to 0. (+1/0) is shallow: no supercell had that charge, and a hydrogen-like model with a calculated band mass of 0.049 free-electron masses binds it by under 0.01 eV. No negative state was found to be stable in the gap.", "Counting from the valence-band top, the study from r²SCAN+rVV10's energies, in the same gap, has (+1/0) shallow, under 0.01 eV from the conduction-band bottom by a hydrogen-like model.", "At a charge of +1, it has 6 As at 2.88 to 3.28 Å and 6 In at 3.00 to 3.45 Å.", "No run was made at a charge of 0, so a deeper state there isn't ruled out. No run was made at a negative charge, since the search stops where PBEsol shows no level of the defect's own for more electrons, so such a state isn't ruled out.", "With so narrow a gap in r²SCAN the bands are far from parabolic, so the band mass is rough, and so is a shallow level's depth. Only the nearest neighbours are listed, so longer bonds may be left out.", "The remaining notes are on the crystal's structure and ground state.", "The crystal lies 7 meV per atom above another structure of this formula, a measured one (COD 1537448) in space group F-43m.", "In r²SCAN+rVV10, a gap as narrow as this crystal's is often half the real one, or less."]}, "run_times": {"this_property": ["Our DFT code, r²SCAN single point, 2 runs (4 atoms): 6 s (108 k-points) and 10 s (486 k-points) on 4 vCPUs (Intel Xeon).", "Our DFT code, r²SCAN single point with band energies, 3 runs (4 atoms): from 6 s (245 k-points, bands at 3 k-points) to 14 s (245 k-points, bands at 112 k-points) on 4 vCPUs, summing to 28 s.", "Our DFT code, HSE06 single point (4 atoms, 196 k-points): 16 s on 16 vCPUs (AMD EPYC).", "Our DFT code, HSE06 single point with band energies (4 atoms, 196 k-points, bands at 3 k-points): 43 s on 16 vCPUs (AMD EPYC).", "Our DFT code, r²SCAN DFPT permittivity and Born charges with their ground state (4 atoms, 75 k-points): 95 s on 4 vCPUs (AMD EPYC).", "Our DFT code, r²SCAN DFPT Γ-point phonons with their ground state (4 atoms, 75 k-points): 3.8 min on 4 vCPUs (AMD EPYC).", "pydefect, finite-size charge corrections, 16 runs: 2 s each on 4 vCPUs, summing to 32 s.", "Its runs, timed or not, include those on the perfect crystal, and the semilocal search for the defect's structures."]}}